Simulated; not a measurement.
{"formula": "GdOI", "space_group": "P4/nmm", "property": "Bader charges", "method": {"name": "r²SCAN+rVV10, with Bader's analysis of the density", "program": "our DFT code", "known_error": "In our tests on over 100 crystals, our DFT code's and VASP's mean charges of an element differed by 0.01 e in the median, and by about 0.3 e at most, in perchlorates, where our DFT code's match a calculation with all the electrons."}, "notes": ["A Bader charge is not an oxidation state: in a salt it's usually smaller, and in an alloy it also counts how the atoms share the space.", "Our own script averages the atoms' charges, and gives any maximum of the density on a bond between two like atoms of a non-metal or metalloid to those atoms.", "The values leave out spin–orbit coupling.", "The remaining notes are on the crystal's structure and ground state.", "The gap in r²SCAN+rVV10 is typically 20 to 30% too narrow, by our tests.", "With spin–orbit coupling a gap in r²SCAN+rVV10 is usually too narrow, so it needn't be nearer the real one than the gap without.", "r²SCAN+rVV10 can choose the wrong magnetic order, or give one to a crystal that really has none."], "caution": "The crystal's structure or ground state is in some doubt; see the notes after the results.", "structure": {"origin_choice": 2, "cell": {"a": 3.964, "c": 9.193}, "sites": [["Gd", "2c", 0.25, 0.25, 0.122], ["O", "2a", 0.75, 0.25, 0], ["I", "2c", 0.25, 0.25, 0.6741]], "relaxed_in": "r²SCAN+rVV10", "starting_structure": "a calculated one from the Alexandria database"}, "values": {"mean_charges_e": {"Gd": 2.07, "O": -1.37, "I": -0.7}, "mean_basin_volumes_Å3": {"Gd": 15.8, "O": 12.6, "I": 43.7}}, "ground_state": {"method": "r²SCAN+rVV10", "program": "our DFT code", "energy_above_hull_meV_per_atom": 0, "magnetic_order": "antiferromagnetic"}, "notes_on_the_results": {"notes": ["The remaining notes are on the crystal's structure and ground state.", "Learned potentials relaxed some other structures of this formula and put them higher, and DFT didn't calculate them, so one may still be lower."]}, "run_times": {"this_property": ["Our DFT code, r²SCAN+rVV10 single point with Bader charges (6 atoms, 256 k-points, spin-polarised): 93 s on 4 vCPUs (Intel Xeon)."]}}